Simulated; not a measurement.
{"property": "core-level binding energies and their shifts (XPS)", "surface": "hydroxylated anatase TiO₂(001), with 4.7 terminal OH per nm²", "species": "What this step leaves on the surface.", "notation": "A star marks what is bound to the surface. The atoms before a grafted atom count the surface's hydrogens that its ligands have taken, and it may be bonded to more. NMe₂ is dimethylamido.", "molecules": ["Ti(NMe₂)₄, tetrakis(dimethylamido)titanium (TDMAT)", "H₂O, water", "HNMe₂, dimethylamine"], "structure_from": "r²SCAN+rVV10 in our DFT code relaxed it, after a search with a learned potential. Nothing here shows that the step occurs, and the product may have lower forms.", "series": ["Core levels after a step on several surfaces: first Ti(NMe₂)₄ binds at X–H and loses NMe₂ as HNMe₂; then the grafted group loses NMe₂ as HNMe₂ to another X–H; and in this step H₂O replaces the grafted group's NMe₂ with OH, releasing HNMe₂, changing the surface", "Core levels after a step on hydroxylated anatase TiO₂(001), with 4.7 terminal OH per nm²: first TiL₄ binds at O–H and loses L as HL; then the grafted group loses L as HL to another O–H; and in this step H₂O replaces the grafted group's L with OH, releasing HL, changing the ligand L", "Core levels after a step on hydroxylated anatase TiO₂(001), with 4.7 terminal OH per nm²: H₂O replaces one NMe₂ of grafted Ti(NMe₂)₄, changing the number of ligands lost to the surface before"], "slab": "The slab was cut from the bulk crystal, with 4 trilayers, of which the lowest 2 are held. Split water has opened every third row of its Ti–O–Ti bridges, at places that were sought with the learned potential PET-MAD and ranked in r²SCAN+rVV10. Its back has the same ending, which is held too. Here its cell has 79 O, 37 Ti, 17 H, 2 C and N in all, on 1.28 nm², which makes 0.78 of the added species per nm². The spacing of the opened rows is this cell's, and the slab leaves out the real clean face's reconstruction. One OH in six gives no hydrogen bond.", "definition": "A binding energy is the energy that takes one electron out of that atom's core shell, with the other electrons relaxed and the nuclei held, as in the main line of an X-ray photoelectron spectrum (XPS). It counts from the clean face's vacuum level, with the substrate's own lines held where they are on the clean face, as spectra are aligned in practice. A measured spectrum counts from the sample's Fermi level, and so lies several eV lower, so it's the distances between the lines here, the substrate's included, that compare with one. A shift is this line less the other, so that a positive one is a higher binding energy. Its initial-state part is the change in the depth of the shell's Kohn–Sham level without a hole, and its final-state part is the rest, which is negative where the hole is better screened. Satellites, multiplets and vibrations are left out.", "method": "Plane-wave PAW DFT in VASP 6.6.1, in r²SCAN, HSE06 and PBEsol, all on that one structure, with a cutoff of 450 eV, real-space projectors, Gaussian smearing of 0.05 eV, a shifted 2×2 mesh, and the Coulomb kernel cut off across the vacuum. The PAW files are O, Ti_sv, H, C and N_GW. Each energy is the difference of two self-consistent total energies, with and without the hole (ΔSCF). The hole is spherical and has no spin, and the rest of the core is frozen. The runs have no spin. The electron leaves the slab. Our own classical correction turns the thin slab, with a hole in every cell, into a thick solid with one hole. It treats the hole as a charge in a layered dielectric (after Komsa and Pasquarello, Phys. Rev. Lett. 110, 095505, 2013), whose permittivity is the slab's own answer to a field in r²SCAN. With a hole the bands' fillings are held, with few or no empty bands, so VASP's warnings of too few bands and of their order are expected. The energy is minimised until a step gains under 3 meV, or for at most 16 steps (twice, if those still gain over 30), in PBEsol from the ground state's orbitals, and then in each other functional from the last one's. That aims at the state which grows out of the ground state, though where the hole pulls an empty level down, electrons can drift into it. HSE06 took one point of that mesh, plus r²SCAN's change from there to the whole mesh. Charges are Bader's, from critic2, and count the hole's own. They're only a rough guide to a shift, since a hole makes its atom's basin swell, and the border between two atoms of one element moves easily. So a species' gain of Bader electrons overstates what the hole draws from the slab, most of all where its atom is bonded to the surface. A bond here is a distance within about 0.4 Å of the sum of two covalent radii.", "scale": "The calculation gives only differences, so each functional is made to match one measured line of each element, which no shift depends on: Ti 2p3/2 at 453.8 eV from the Fermi level in titanium (as given by the X-Ray Data Booklet), with HSE06 made to match r²SCAN on TiCl4 gas instead; O 1s at 539.9 eV in H2O gas (as given by Ozaki et al., 2016); N 1s at 405.52 eV in NH3 gas (as given by Jana and Herbert, 2023); C 1s at 290.84 eV in CH4 gas (as given by Wang and Chong, 2025). ", "known_errors": "Our lab check was on OH, water and small molecules on oxides, half of them on TiO₂. r²SCAN missed 14 measured shifts between two lines of one element in one sample by 0.30 eV on average, or 11% of their mean size (HSE06 by 0.31 eV and PBEsol by 0.29 eV), and by 1.1 at most, and had the right sign in 14 of the 14 of 0.2 eV or more. It missed 4 distances between lines of unlike elements by 0.34 eV on average, or 0.16% (HSE06 by 0.26 eV and PBEsol by 0.53 eV), and by 0.5 at most. That met our own marks. It had no case like this one, with such a species on this sort of substrate, so these values' errors may be larger. A transition metal's own line in a compound is less sure: r²SCAN missed 6 measured shifts of Ti, Cr, Fe and Co between gases by 0.45 eV on average, or 18% (HSE06 by 0.30 eV). The scale of Ti is set in a metallic crystal, and carries over to other materials less well. On such scales r²SCAN's binding energies of gases were off from measurements by -0.1 to +0.1 eV for Sn, -1.2 to -0.3 eV for Ti, -1.1 to -0.3 eV for Cr, +0.3 to +0.4 eV for Fe and +0.2 to +0.9 eV for Co (at most 0.3%), and no other element was tested. A distance between such a line and another element's has that error too, and shifts between like compounds should be surer. On the molecules by which we chose the PAW files, r²SCAN's shifts differed on average from those of all-electron PySCF, whose whole core relaxes, by 0.09 eV for Ti (3%; 3 molecules; 0.10 eV in the final-state part alone), 0.03 eV for O (2%; 8 molecules; 0.05 eV in the final-state part alone), 0.04 eV for N (1%; 8 molecules; 0.02 eV in the final-state part alone) and 0.05 eV for C (1%; 10 molecules; 0.03 eV in the final-state part alone). In tests on a few insulators and semiconductors, a line moved by 0.03 eV on average and 0.16 at most with the holes twice as far apart, at the same coverage (21 holes, in PBEsol); by 0.03 eV on average and 0.10 at most with a thicker slab (9 holes, in PBEsol); by 0.01 eV on average and 0.08 at most with a finer k-mesh (15 holes, in PBEsol); by 0.03 eV on average and 0.13 at most with a cutoff of 600 eV and exact projectors (9 holes, in r²SCAN). Between our thin slabs of one compound, the distance of the substrate's own lines from each other varies by up to about 0.4 eV (0.7 in SrTiO₃). No shift of a surface species from a free molecule was checked against measurements, and such a one also has the error of the face's vacuum level. The lines are for this coverage, and include the field of the species in the other cells. In three PBEsol tests outside metals, a quarter of the coverage moved a line by 0.14 to 0.37 eV, or 14 to 27% of the species' change to the vacuum level. A line also depends on its structure: bonds 0.02 Å shorter moved one molecule's Hf 4f by 0.22 eV.", "doubts_on_the_structure": ["Each line's atom is described by its bonds in the structure that was used."], "substrate": {"about": "Its own lines are of a hole on one atom near the clean slab's middle, which is only 5 Å under its outermost atoms, moved by their initial-state shifts to the mean of that element's atoms there.", "binding_energy_eV": {"Ti 2p3/2": {"r²SCAN": 463.5, "HSE06": 463.84, "PBEsol": 463.03}, "O 1s": {"r²SCAN": 535.65, "HSE06": 535.76, "PBEsol": 535.69}}, "standard_deviation_of_those_atoms'_levels_in_r²SCAN_eV": {"Ti": 0.06, "O": 0.12}, "electronic_permittivity_in_the_slab's_middle_in_r²SCAN": 5.6, "change_of_the_vacuum_level_from_the_clean_face's_in_r²SCAN_eV": -1.13}, "lines": [{"line": "Ti 2p3/2", "atom": "Ti1", "which_is": "Ti in C2H8NOTi, bonded to O and N, and to 2 O of the surface", "atoms_like_it_with_itself": 1, "bond_lengths_ang": {"O": [1.8], "N": [2.09], "surface O": [1.74, 1.76]}, "height_over_the_clean_face's_outermost_heavy_atom_ang": 1.0, "doubt": "Its energy was slow to settle, probably as electrons drifted into a level that the hole pulls down. So every functional's value may include some or all of that transfer, and a measured line may be split, or lie higher. ", "binding_energy_eV": {"r²SCAN": 463.27, "HSE06": 463.46, "PBEsol": 462.86}, "shifts": [{"from": "the substrate's own line", "eV": {"r²SCAN": -0.23, "HSE06": -0.38, "PBEsol": -0.17}, "initial-state_part_in_r²SCAN_eV": -0.8, "final-state_part_in_r²SCAN_eV": 0.57}, {"from": "free Ti(NMe2)4's Ti bonded to 4 N", "eV": {"r²SCAN": 2.7, "HSE06": 2.89, "PBEsol": 2.56}, "initial-state_part_in_r²SCAN_eV": 3.14, "final-state_part_in_r²SCAN_eV": -0.44}], "in_r²SCAN": {"bader_charge_without_and_with_the_hole_e": [2.21, 2.0], "species'_gain_of_bader_electrons_with_the_hole": 0.74, "correction_for_the_hole's_images_already_included_eV": 2.65}}, {"line": "O 1s", "atom": "O2", "which_is": "O in C2H8NOTi, bonded to H and Ti", "atoms_like_it_with_itself": 1, "bond_lengths_ang": {"H": [0.96], "Ti": [1.8]}, "height_over_the_clean_face's_outermost_heavy_atom_ang": 2.3, "binding_energy_eV": {"r²SCAN": 537.6, "HSE06": 537.66, "PBEsol": 537.54}, "shifts": [{"from": "the substrate's own line", "eV": {"r²SCAN": 1.95, "HSE06": 1.9, "PBEsol": 1.85}, "initial-state_part_in_r²SCAN_eV": 0.38, "final-state_part_in_r²SCAN_eV": 1.57}, {"from": "free H2O's O bonded to 2 H", "eV": {"r²SCAN": -2.3, "HSE06": -2.24, "PBEsol": -2.36}, "initial-state_part_in_r²SCAN_eV": 1.07, "final-state_part_in_r²SCAN_eV": -3.37}], "in_r²SCAN": {"bader_charge_without_and_with_the_hole_e": [-1.28, -0.78], "species'_gain_of_bader_electrons_with_the_hole": 0.31, "correction_for_the_hole's_images_already_included_eV": 2.86}}, {"line": "N 1s", "atom": "N3", "which_is": "N in C2H8NOTi, bonded to H, 2 C and Ti", "atoms_like_it_with_itself": 1, "bond_lengths_ang": {"H": [1.05], "C": [1.48, 1.48], "Ti": [2.09]}, "hydrogen_bonds": ["donated to O, 1.73 Å from the H"], "height_over_the_clean_face's_outermost_heavy_atom_ang": 1.8, "binding_energy_eV": {"r²SCAN": 406.03, "HSE06": 406.22, "PBEsol": 406.05}, "shifts": [{"from": "free Ti(NMe2)4's N bonded to 2 C and Ti", "eV": {"r²SCAN": 3.2, "HSE06": 3.32, "PBEsol": 3.05}, "initial-state_part_in_r²SCAN_eV": 3.59, "final-state_part_in_r²SCAN_eV": -0.39}], "in_r²SCAN": {"bader_charge_without_and_with_the_hole_e": [-1.25, -1.21], "species'_gain_of_bader_electrons_with_the_hole": 0.23, "correction_for_the_hole's_images_already_included_eV": 2.89}}, {"line": "C 1s", "atom": "C4", "which_is": "C in C2H8NOTi, bonded to 3 H and N", "atoms_like_it_with_itself": 2, "bond_lengths_ang": {"H": [1.09, 1.09, 1.09], "N": [1.48]}, "height_over_the_clean_face's_outermost_heavy_atom_ang": 2.6, "binding_energy_eV": {"r²SCAN": 292.14, "HSE06": 292.25, "PBEsol": 292.03}, "shifts": [{"from": "free Ti(NMe2)4's C bonded to 3 H and N (the mean of 8 such atoms, at 290.83 eV in r²SCAN, which lie from 290.77 to 290.88)", "eV": {"r²SCAN": 1.32, "HSE06": 1.39, "PBEsol": 1.23}, "initial-state_part_in_r²SCAN_eV": 2.02, "final-state_part_in_r²SCAN_eV": -0.7}], "in_r²SCAN": {"bader_charge_without_and_with_the_hole_e": [0.29, -0.78], "species'_gain_of_bader_electrons_with_the_hole": 0.16, "correction_for_the_hole's_images_already_included_eV": 3.02}}, {"line": "O 1s", "atom": "O5", "which_is": "surface O bonded to Ti, and to Ti of the species", "atoms_like_it_with_itself": 2, "bond_lengths_ang": {"Ti": [1.84], "species Ti": [1.76]}, "height_over_the_clean_face's_outermost_heavy_atom_ang": 0.1, "binding_energy_eV": {"r²SCAN": 536.25, "HSE06": 536.31, "PBEsol": 536.27}, "shifts": [{"from": "the substrate's own line", "eV": {"r²SCAN": 0.6, "HSE06": 0.56, "PBEsol": 0.59}, "initial-state_part_in_r²SCAN_eV": 0.18, "final-state_part_in_r²SCAN_eV": 0.42}], "in_r²SCAN": {"bader_charge_without_and_with_the_hole_e": [-1.1, -0.69], "range_of_the_like_atoms'_initial-state_shifts_from_this_one_eV": [0.0, 0.2], "correction_for_the_hole's_images_already_included_eV": 2.6}}, {"line": "O 1s", "atom": "O6", "which_is": "surface O bonded to Ti", "atoms_like_it_with_itself": 1, "bond_lengths_ang": {"Ti": [1.7]}, "hydrogen_bonds": ["accepted from O, 1.48 Å from the H", "accepted from N, 1.73 Å from the H"], "height_over_the_clean_face's_outermost_heavy_atom_ang": -0.2, "binding_energy_eV": {"r²SCAN": 535.08, "HSE06": 535.08, "PBEsol": 535.2}, "shifts": [{"from": "the substrate's own line", "eV": {"r²SCAN": -0.57, "HSE06": -0.67, "PBEsol": -0.49}, "initial-state_part_in_r²SCAN_eV": -0.89, "final-state_part_in_r²SCAN_eV": 0.32}], "in_r²SCAN": {"bader_charge_without_and_with_the_hole_e": [-1.07, -0.67], "correction_for_the_hole's_images_already_included_eV": 2.47}}], "agreement_of_the_functionals": {"shifts_whose_sign_they_agree_on": 8, "shifts_whose_sign_they_disagree_on": 0, "their_mean_span": "0.18 eV, or 11% of the shifts' mean size"}, "clean_face's_top_atoms'_binding_energies_in_r²SCAN_eV": ["O bonded to H and Ti, 0.1 Å deep: 536.17", "O bonded to H and Ti, 0.1 Å deep: 536.97", "Ti bonded to 5 O, 1.7 Å deep: 463.21", "O bonded to 2 Ti, 0.9 Å deep: 535.73", "O bonded to 3 Ti, 1.9 Å deep: 535.79", "O bonded to 3 Ti, 3.5 Å deep: 535.63"], "structure": {"about": "In Å, with z along the outward normal. The atoms with lines are numbered, and the rest of the species and the slab's nearest atoms follow.", "cell_ang": [[11.325, 0.0, 0.0], [0.0, 11.325, 0.0], [0.0, 0.0, 25.0]], "atoms": ["Ti1 0.00 0.00 0.00", "O2 -1.27 -0.09 1.27", "N3 1.89 -0.40 0.80", "C4 2.43 0.71 1.60", "O5 0.05 1.52 -0.90", "O6 3.64 -1.13 -1.21", "H 2.52 -0.57 -0.02", "C 1.87 -1.68 1.55", "H 1.52 -2.47 0.89", "H 2.88 -1.93 1.88", "H 1.21 -1.60 2.41", "H 2.49 1.60 0.98", "H 1.78 0.90 2.46", "H 3.43 0.47 1.96", "H -2.13 -0.52 1.21", "H 3.92 0.32 -1.20", "Ti 3.73 -2.24 -2.50", "O -0.11 -1.27 -1.17", "Ti -0.03 2.38 -2.52", "O 4.00 1.34 -1.14", "O 1.82 -2.12 -3.05", "O -0.06 4.07 -2.00", "O 1.85 2.12 -2.96", "O 5.64 -2.07 -3.01", "O -1.93 2.04 -2.91", "O 7.64 -1.21 -1.12", "H 7.48 -0.22 -1.09", "O 3.72 -3.98 -1.85", "O 3.74 -1.76 -4.53", "Ti -0.04 -2.34 -2.66", "H 6.19 1.32 -0.91", "O -0.03 -3.98 -1.95"]}, "run_times": ["the ground state of a slab in VASP, in PBEsol and then r²SCAN, with its answer to a field (136 atoms): 1,546 s on 16 vCPUs (AMD EPYC).", "the ground state of a slab in VASP, in PBEsol and then r²SCAN and then HSE06 (136 atoms): 3,870 s on 16 vCPUs (AMD EPYC).", "a core hole of a slab in VASP, in PBEsol and then r²SCAN, 6 runs (136 atoms): 688 to 999 s each on 16 vCPUs (AMD EPYC, Intel Xeon).", "a core hole of a slab in VASP, in PBEsol and then r²SCAN and then HSE06, 6 runs (136 atoms): 2,082 to 3,599 s each on 16 vCPUs (AMD EPYC, Intel Xeon)."]}